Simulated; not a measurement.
{"formula": "Tl4PbSe3", "space_group": "I4/mcm", "property": "electric field gradients and quadrupole couplings", "method": {"name": "r²SCAN+rVV10", "program": "dft", "known_error": "In our tests on 74 crystals, 83 quadrupole couplings of various elements lay typically 10% from the measured ones, and within 25% four times in five, though small ones can be far off."}, "notes": ["The gradients are for atoms at rest. Vzz is the tensor's principal value of largest size. A site's number counts its element's sites in the structure's order.", "Spin–orbit coupling is left out, which can move the gradients at and beside Tl and Pb. In our tests it moved some heavy elements' by next to nothing, and Bi's in Bi₂Se₃ by over half.", "We haven't compared a gradient at Tl and Pb with measurement, so the known error doesn't cover it.", "The remaining notes are on the crystal's structure and ground state.", "A real form can lie above another if it is made at high pressure or temperature. DFT can also misrank two forms, as r²SCAN puts rutile above anatase, and hcp Co above bcc.", "Without spin–orbit coupling, the gap in r²SCAN+rVV10 of a compound of Pb, Bi or Po can be far wider than the real one, as it is in PbTe and Bi₂Te₃."], "caution": "Some of these results are doubtful; see the notes after them.", "structure": {"cell": {"a": 8.469, "c": 12.605}, "sites": [["Tl", "16l", 0.1483, 0.6483, 0.1572], ["Pb", "4c", 0, 0, 0], ["Se", "4a", 0, 0, 0.25], ["Se", "8h", 0.3349, 0.8349, 0]], "relaxed_in": "r²SCAN+rVV10", "starting_structure": "a calculated one from the Materials Project"}, "values": {"sites": {"Tl": {"Vzz_1e21_V_per_m2": -14.8, "asymmetry": 0.27}, "Pb": {"Vzz_1e21_V_per_m2": -5.79, "asymmetry": 0.0, "Vzz_axis": "along c (towards a neighbouring Se)"}, "Se1": {"Vzz_1e21_V_per_m2": 10.2, "asymmetry": 0.0}, "Se2": {"Vzz_1e21_V_per_m2": 5.88, "asymmetry": 0.94}}}, "ground_state": {"method": "r²SCAN+rVV10", "program": "dft", "energy_above_hull_meV_per_atom": 8, "magnetic_order": "none"}, "notes_on_the_results": {"notes": ["By Löwdin's projections, Pb's p orbital along the axis of Vzz holds 0.54 electrons, and the two across it 0.51 each on average. These counts move charge from anions to cations, so they compare only between sites with like neighbours, and to about 0.03 electron. In our tests an imbalance of under 0.2 electron followed the gradient poorly.", "Where the asymmetry is near 1, Vzz's sign and axis say little.", "The remaining notes are on the crystal's structure and ground state.", "The crystal lies 8 meV per atom above another structure of this formula, one from the Materials Project in space group P4/ncc."]}, "run_times": {"this_property": ["r²SCAN+rVV10 single point with electric field gradients, 2 runs (16 atoms): 12 s (200 k-points) and 17 s (432 k-points) on 16 vCPUs (AMD EPYC).", "r²SCAN+rVV10 single point (16 atoms, 200 k-points): 21 s on 16 vCPUs (AMD EPYC).", "Together these used 13 vCPU-minutes."]}}